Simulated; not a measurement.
{"formula": "Lu5Sn3O", "space_group": "P6_3/mcm", "property": "Mössbauer parameters", "of": {"nucleus": "119Sn"}, "method": {"name": "r²SCAN", "program": "dft", "known_error": "In our tests its isomer shifts missed 27 measured ones by 0.12 mm/s on average, and its splittings were typically a quarter off, and too large for tin(II)."}, "notes": ["The parameters are for atoms at rest. Velocities are for the γ ray of 23.87 keV. The splitting has the sign of eQVzz, for the excited level's tabulated quadrupole moment Q of −132 mb (Stone, IAEA, INDC(NDS)-0833, 2021).", "The isomer shift is against CaSnO₃ or SnO₂, from the density at the nucleus by a straight line that is fitted to the measured shifts of 27 sites. How well it ranks similar crystals hasn't been tested.", "Spin–orbit coupling is left out, which can move the gradients at and beside Lu and Sn. In our tests it moved some heavy elements' by next to nothing, and Bi's in Bi₂Se₃ by over half."], "caution": "The crystal's structure or ground state is in some doubt; see the notes after the results.", "values": {"sites": {"Sn": {"isomer_shift_mm_per_s": 1.75, "quadrupole_splitting_mm_per_s": -0.85, "Vzz_1e21_V_per_m2": 10.2, "asymmetry": 0.1, "Vzz_axis": "along c"}}}, "structure": {"cell": {"a": 8.658, "c": 6.198}, "sites": [["Lu", "4d", "1/3", "2/3", 0], ["Lu", "6g", 0.2245, 0, 0.25], ["Sn", "6g", 0.6023, 0, 0.25], ["O", "2b", 0, 0, 0]], "relaxed_in": "r²SCAN", "starting_structure": "a guess, made by putting other elements into a known structure and scaling its cell"}, "ground_state": {"method": "r²SCAN", "program": "dft", "energy_above_hull_meV_per_atom": 26, "magnetic_order": "none"}, "notes_on_the_results": {"notes": ["By Löwdin's projections, Sn's valence shell holds 1.26 s and 3.19 p electrons, of which the p orbital along the axis of Vzz holds 1.00 electrons, and the two across it 1.10 each on average. These counts move charge from anions to cations, so they compare only between sites with like neighbours, and to about 0.03 electron. In our tests an imbalance of under 0.2 electron followed the gradient poorly. In a few test crystals an s electron was worth about +3.6 mm/s of shift, and a p electron −0.4.", "The remaining notes are on the crystal's structure and ground state.", "The crystal lies 26 meV per atom above another structure of this formula, one built by analogy with a form of Ce₅Pb₃O, in space group I4/mcm."]}, "run_times": {"this_property": ["r²SCAN single point with electric field gradients, 2 runs (18 atoms): 33 s (288 k-points) and 56 s (704 k-points) on 16 vCPUs (Intel Xeon).", "r²SCAN single point (18 atoms, 288 k-points): 60 s on 16 vCPUs (Intel Xeon).", "Together these used 40 vCPU-minutes."]}}